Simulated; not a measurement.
{"formula": "Sc2NbCu", "space_group": "P4/mmm", "property": "optical response and colour of a metal", "method": {"name": "r²SCAN", "program": "dft", "known_error": "In our tests on 21 metals, its reflectance near 633 nm missed the measured one by 4 percentage points in the median, but by 19 to 28 in copper, TiN and AuAl₂, and in an earlier test by 38 in VN."}, "notes": ["The spectrum is that of independent particles, without local fields or spin–orbit coupling. The free electrons' damping isn't calculated, but taken as 0.1 eV. The transitions between bands are smeared by 0.1 eV, and their lifetimes, which would smooth peaks and dips, are left out.", "A reflectance is a flat surface's at normal incidence, and the colour is that of its mirror reflection in daylight. They and ε are means over polarisations. The film is free-standing and has that mean ε, and the sunlight is AM1.5G. The sphere is far smaller than the wavelength, and a value for a range is a mean over photon energy. The dip is the lowest clear local minimum from 390 to 750 nm, and its place is only rough.", "r²SCAN puts the filled d bands of Cu too high, so any transitions from them begin too low, in a true metal by some tenths of an eV.", "The lowest plasmon is taken as the first energy at which ε₁ rises through zero with an ε₂ under 2, or under 5 if that zero is sharp. The strongest peak of energy loss can lie far higher. Over 8 eV ε₁ often grazes zero, so the plasmon can be many eV wide, and another zero could have counted. Its energy hasn't been tested against measurement."], "values": {"unscreened_plasma_energy_of_free_electrons_eV": 4.16, "least_unscreened_plasma_energy_over_polarisations_eV": 3.74, "polarisation_of_plasmon_and_onset": "across c", "lowest_plasmon_eV": 15.16, "interband_onset_eV": null, "reflectance_percent": {"450 nm": 49, "550 nm": 60, "633 nm": 58, "650 nm": 57}, "permittivity_at_633_nm": {"ε1": -3.7, "ε2": 21}, "dip_in_reflectance": {"wavelength_nm": 460, "reflectance_percent": 48}, "interband_ε2": {"0.5 eV": 73, "0.75 eV": 52, "1 eV": 43, "1.25 eV": 38, "1.5 eV": 24, "2 eV": 21, "3 eV": 12, "5 eV": 8.2}, "plasmonic_quality_−ε1/ε2_at_633_nm": 0.18, "colour_CIELAB": {"L*": 81, "a*": -2, "b*": 9, "C*": 9}, "sunlight_absorbed_by_an_opaque_piece_percent": 37, "daylight_through_a_10_nm_film_percent": 26, "width_of_hyperbolic_range_eV": 0.0, "absorption_of_a_small_sphere_in_water_um2_per_um3": {"400 to 700 nm": 18, "700 to 1350 nm": 4.8}, "mean_interband_ε2_from_800_to_2500_nm": 44}, "structure": {"cell": {"a": 3.085, "c": 7.845}, "sites": [["Sc", "2g", 0, 0, 0.2776], ["Nb", "1c", 0.5, 0.5, 0], ["Cu", "1d", 0.5, 0.5, 0.5]], "relaxed_in": "r²SCAN", "starting_structure": "a calculated one from the Alexandria database"}, "ground_state": {"method": "r²SCAN", "program": "dft", "energy_above_hull_meV_per_atom": 114, "magnetic_order": "none"}, "notes_on_the_results": {"notes": ["The free electrons' plasma energy is 4.16 eV (4.4 across c and 3.7 along c). The plasmon is given for light polarised across c, where the crystal conducts best. That polarisation's ε₁ first rises through zero at 3.22 eV, but with an ε₂ of 9.9 that is too damped to count as a plasmon. The lowest zero that is sharp, or has little loss, is the plasmon at 15.16 eV.", "Up to 8 eV, the mean ε₂ of the transitions between bands has a local peak of 5.0 at 7.0 eV. For light polarised across c, the ε₂ of the transitions between bands is already over 1 at 0.3 eV, the lowest energy that is looked at, so no onset is given. A clear window, in which it stays under 1 just above the plasmon, is looked for only where the plasmon lies under 5 eV.", "At 633 nm, depending on the polarisation, it reflects 60% across c and 55% along c, a contrast of 5 points.", "The absorption of a small sphere of it in water has no strong, clear peak between 0.5 and 5 eV, but rises to 64 μm² per μm³ by 5 eV. The sphere's plasmon needs ε₁ near −3.5 and a small ε₂.", "From 3.23 eV to 3.47 eV, ε₁ is negative for one polarisation and positive for another, and that is the widest of several such stretches. But to count as hyperbolic it has to be larger in size than ε₂ in both, and no such range is 0.05 eV wide. Within that stretch it comes nearest at 3.32 eV, where ε is 1.2 + 11i across c and −4.6 + 10i along c."]}, "run_times": {"this_property": ["r²SCAN single point with independent-particle optics (4 atoms, 768 k-points, 192-point k-mesh for the optics, 66 bands, k·p interpolation between the k-points): 25 s on 4 vCPUs (AMD EPYC)."]}}